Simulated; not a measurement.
{"material": "amorphous SiO₂/largely crystalline HfO₂ with an oxide layer of 75% Ca and 25% Mg", "family": "dipole layers between amorphous silica and largely crystalline hafnia", "design": {"dopant": "Ca", "codopant": "Mg", "share": 25}, "added_cations_1e14_per_cm2": {"Ca": 5.44, "Mg": 1.81}, "method": "Learned potentials made this structure. NEP89 quenched the two films, and PET-MAD relaxed them, and then, with every mass set to 25 u, melted the middle of the stack at 5000 K, held it at 3200 K for 4.5 ps, cooled it to 1400 K in 9 ps and then to 100 K, and relaxed it. r²SCAN at 500 eV (PAW, Γ point, dipole correction) then relaxed it for up to 12 steps, towards 0.12 eV/Å. Atoms tagged 0 stayed where the potentials put them, and those tagged 2 moved as one body. The undoped stacks' and crystalline oxides' values were calculated beforehand in the DFT code, with the same PAW files. A threshold shift is the vacuum step of a blank, which is the same stack with a layer of HfO₂, less this stack's.", "check_against_measurements": "This method missed its check: for six elements, differences between mean shifts were 0.32 V off, where 0.25 was allowed and predicting no change gives 0.44. That supports a large change's direction, and not its size. The other quantities are unchecked. No measured shift was compared for Ca.", "limits": "There is no silicon channel, gate metal or fixed charge, and the layer was put at the interface by hand. The potentials have no explicit long-range electrostatics. PET-MAD's energies favour large dipoles more than r²SCAN's do, so it probably exaggerates differences between layers. The slab's free faces can set its gap. The melt's height is fixed by an assumed volume for each oxide, which the added thickness mostly repeats.", "note": "This is one small glass. Its step scatters from glass to glass by 0.6 to 1.2 V, depending on the layer, so only the mean of many is a prediction. A state's shares are as the DFT code divides it among the atoms, and another division would give other shares.", "zero_of_the_shifts": "The blank only adds HfO₂ to HfO₂, which should shift nothing, yet its vacuum step lies 0.26 ± 0.05 V from that of the stack with no layer, for an unknown cause. So the zero of these shifts is unsure by about that much, and those from the blank were mostly more negative than the measured ones.", "threshold_shift_of_all_cells_V": {"mean": -0.756, "standard_error": 0.079, "cells": 127, "mean_from_the_stack_with_no_layer": -0.495}, "r2SCAN": {"vacuum_step_hafnia_less_silica_eV": -0.285, "slab_gap_eV": 3.746, "highest_filled_state_shares": {"Si": 0.0, "O": 0.96, "Hf": 0.04, "Ca": 0.0, "Mg": 0.0}, "lowest_empty_state_shares": {"Si": 0.13, "O": 0.59, "Hf": 0.14, "Ca": 0.1, "Mg": 0.04}, "threshold_shift_V": -1.51, "largest_force_left_eV_per_angstrom": 0.087, "dopants": {"Ca": {"effective_coordination_number": 5.03, "oxygen_bond_angstrom": 2.393, "share_of_its_oxygens_on_Si": 0.69, "share_of_its_oxygens_on_Hf": 0.38}, "Mg": {"effective_coordination_number": 3.88, "oxygen_bond_angstrom": 2.007, "share_of_its_oxygens_on_Si": 0.83, "share_of_its_oxygens_on_Hf": 0.17}}, "Si_O_Si_bridges": 42, "oxygens_on_one_Si": 13, "O_O_bonds": 0}, "structure_from_the_learned_potentials": {"cell_angstrom": [10.5, 10.5, 28.0], "elements": "Si O O Si O O Si O O O O O O O O O O O Si Si O Si O O O O Si Si O O Si O O Si Si O Si O Si Si O O O O Si Si O O O O O O O Si Si O O O Si Si Si O O Si O O O Si O O O Si O O O O Hf O O O O Hf O O O O Hf O O O O O O Hf O Hf O O Hf O O O O Hf Hf Hf Hf Hf O Hf Hf Hf Hf O Hf Hf Hf O Hf O O O O Hf O Hf O O O O O O O O O O Hf O O Hf O Hf O O Ca Ca Ca O Ca Mg O O O Mg Ca O Ca O O O", "tags": "0010011010001101100100001001101110110010011110000110110111001001011101011112112111121122221212222122122211212111212211221112211122121222112221121111111111111111", "positions_angstrom": [[9.808, 4.388, 5.885], [6.827, 3.411, 7.678], [6.667, 8.494, 11.085], [0.954, 9.727, 6.332], [6.502, 7.398, 5.336], [5.068, 6.772, 9.645], [2.958, 4.482, 9.094], [2.878, 5.903, 8.241], [8.57, 7.963, 9.608], [0.759, 0.532, 5.346], [5.803, 4.938, 5.888], [9.678, 7.114, 7.34], [6.74, 6.071, 11.699], [4.682, 10.059, 10.704], [9.866, 4.404, 7.499], [7.154, 0.345, 11.139], [0.749, 9.552, 13.214], [4.779, 7.23, 7.173], [6.358, 0.833, 6.32], [9.581, 9.666, 13.378], [8.28, 4.0, 5.49], [10.03, 7.358, 5.777], [0.396, 3.266, 5.392], [7.738, 0.859, 7.219], [6.323, 4.024, 10.22], [0.888, 8.255, 5.651], [6.811, 3.658, 6.082], [7.995, 9.443, 10.536], [2.101, 9.63, 11.087], [4.859, 0.7, 7.036], [10.492, 3.948, 8.928], [4.451, 7.317, 12.116], [6.394, 3.838, 12.993], [3.263, 0.778, 7.47], [5.792, 3.223, 8.924], [2.968, 4.688, 10.7], [3.914, 7.117, 8.516], [10.159, 9.804, 7.354], [5.648, 0.906, 10.832], [6.037, 6.415, 6.531], [4.265, 3.652, 8.497], [1.793, 6.186, 13.874], [5.747, 1.676, 9.411], [1.598, 3.698, 8.722], [5.692, 7.18, 11.089], [0.844, 1.93, 6.197], [7.196, 6.24, 7.69], [6.655, 10.052, 5.339], [10.175, 5.834, 5.21], [1.31, 1.467, 12.022], [10.378, 5.321, 9.94], [2.39, 1.992, 6.76], [3.167, 8.448, 9.088], [1.836, 0.039, 12.499], [7.415, 8.677, 5.733], [9.171, 9.32, 11.719], [9.831, 2.814, 9.786], [3.071, 0.671, 9.08], [9.21, 0.554, 7.866], [8.287, 7.394, 8.108], [9.877, 5.096, 11.485], [6.299, 2.237, 5.475], [8.869, 8.301, 5.089], [3.267, 9.821, 9.965], [10.222, 1.77, 7.397], [8.546, 4.168, 11.686], [4.989, 1.763, 11.994], [6.93, 4.459, 11.64], [7.6, 8.695, 7.376], [8.878, 0.03, 9.425], [2.43, 9.941, 7.0], [0.743, 4.965, 13.975], [6.014, 7.365, 14.612], [5.473, 7.437, 17.603], [1.286, 10.489, 16.146], [6.307, 9.005, 22.9], [4.944, 2.708, 13.828], [2.817, 5.437, 19.272], [2.808, 9.008, 22.902], [6.022, 3.216, 15.637], [9.762, 0.118, 18.906], [8.005, 9.704, 18.643], [8.476, 7.888, 18.219], [4.553, 6.602, 20.897], [3.328, 2.238, 15.388], [3.524, 8.651, 15.368], [4.552, 2.605, 22.474], [9.805, 6.566, 22.858], [1.055, 9.327, 21.088], [2.805, 3.753, 22.911], [4.049, 5.065, 16.367], [6.303, 1.312, 22.844], [6.363, 2.223, 17.991], [2.806, 10.442, 21.368], [1.047, 1.357, 20.889], [6.307, 10.443, 21.372], [4.551, 1.352, 20.888], [1.874, 7.747, 17.724], [9.806, 10.446, 21.374], [9.807, 9.01, 22.906], [9.799, 5.406, 19.234], [4.556, 9.325, 21.082], [8.056, 1.356, 20.892], [4.557, 7.859, 22.478], [10.208, 0.9, 17.066], [6.741, 1.353, 16.161], [1.053, 2.604, 22.478], [2.463, 3.654, 16.584], [6.3, 3.753, 22.901], [1.194, 6.245, 18.721], [8.017, 6.063, 18.693], [9.8, 4.058, 16.347], [8.058, 7.859, 22.479], [6.3, 5.065, 19.119], [6.303, 5.193, 21.377], [2.804, 5.194, 21.384], [5.557, 4.008, 17.528], [9.314, 8.479, 14.412], [1.056, 7.861, 22.483], [9.803, 1.314, 22.849], [8.866, 2.266, 16.208], [3.136, 10.394, 19.201], [3.497, 3.892, 13.196], [9.805, 5.196, 21.385], [8.058, 6.605, 20.896], [3.253, 0.218, 15.584], [0.722, 2.594, 17.305], [6.181, 10.29, 19.263], [8.056, 4.079, 21.091], [8.059, 9.328, 21.086], [3.856, 2.96, 18.025], [2.806, 6.566, 22.855], [4.816, 0.36, 16.894], [2.801, 1.311, 22.839], [1.054, 4.08, 21.096], [6.308, 6.563, 22.849], [4.662, 7.072, 15.95], [8.134, 10.452, 16.83], [4.551, 4.076, 21.086], [8.053, 2.607, 22.478], [9.803, 3.756, 22.911], [4.583, 1.118, 18.776], [0.962, 5.136, 17.029], [1.051, 6.607, 20.901], [9.326, 1.659, 11.542], [3.918, 8.098, 19.056], [8.092, 6.701, 13.888], [9.759, 5.27, 14.649], [1.137, 8.082, 15.472], [3.326, 5.717, 12.525], [1.118, 3.712, 14.938], [0.543, 4.319, 12.411], [5.659, 0.788, 14.528], [2.227, 3.182, 11.881], [5.145, 9.203, 13.378], [8.135, 4.978, 17.012], [0.166, 7.9, 10.646], [9.709, 6.545, 12.102], [3.122, 0.053, 13.487], [9.091, 0.642, 13.609]]}, "structure_after_r2SCAN": {"cell_angstrom": [10.5, 10.5, 28.0], "elements": "Si O O Si O O Si O O O O O O O O O O O Si Si O Si O O O O Si Si O O Si O O Si Si O Si O Si Si O O O O Si Si O O O O O O O Si Si O O O Si Si Si O O Si O O O Si O O O Si O O O O Hf O O O O Hf O O O O Hf O O O O O O Hf O Hf O O Hf O O O O Hf Hf Hf Hf Hf O Hf Hf Hf Hf O Hf Hf Hf O Hf O O O O Hf O Hf O O O O O O O O O O Hf O O Hf O Hf O O Ca Ca Ca O Ca Mg O O O Mg Ca O Ca O O O", "tags": "0010011010001101100100001001101110110010011110000110110111001001011101011112112111121122221212222122122211212111212211221112211122121222112221121111111111111111", "positions_angstrom": [[9.808, 4.388, 5.885], [6.827, 3.411, 7.678], [6.671, 8.516, 11.054], [0.954, 9.727, 6.332], [6.502, 7.398, 5.336], [5.085, 6.765, 9.612], [2.953, 4.476, 9.062], [2.878, 5.903, 8.241], [8.577, 7.975, 9.598], [0.759, 0.532, 5.346], [5.803, 4.938, 5.888], [9.678, 7.114, 7.34], [6.795, 6.091, 11.608], [4.704, 10.05, 10.642], [9.866, 4.404, 7.499], [7.139, 0.37, 11.131], [0.77, 9.525, 13.135], [4.779, 7.23, 7.173], [6.358, 0.833, 6.32], [9.607, 9.646, 13.344], [8.28, 4.0, 5.49], [10.03, 7.358, 5.777], [0.396, 3.266, 5.392], [7.738, 0.859, 7.219], [6.354, 4.027, 10.167], [0.888, 8.255, 5.651], [6.811, 3.658, 6.082], [7.994, 9.47, 10.526], [2.103, 9.614, 11.026], [4.859, 0.7, 7.036], [10.515, 3.951, 8.913], [4.463, 7.315, 12.045], [6.42, 3.845, 12.894], [3.263, 0.778, 7.47], [5.789, 3.216, 8.906], [2.964, 4.683, 10.656], [3.914, 7.117, 8.516], [10.159, 9.804, 7.354], [5.641, 0.918, 10.768], [6.037, 6.415, 6.531], [4.265, 3.652, 8.497], [1.847, 6.148, 13.754], [5.776, 1.657, 9.336], [1.608, 3.687, 8.664], [5.719, 7.185, 11.047], [0.844, 1.93, 6.197], [7.196, 6.24, 7.69], [6.655, 10.052, 5.339], [10.175, 5.834, 5.21], [1.315, 1.448, 11.976], [10.415, 5.344, 9.88], [2.39, 1.992, 6.76], [3.173, 8.452, 9.054], [1.854, 0.019, 12.43], [7.415, 8.677, 5.733], [9.167, 9.33, 11.702], [9.87, 2.825, 9.791], [3.064, 0.682, 9.073], [9.21, 0.554, 7.866], [8.287, 7.394, 8.108], [9.931, 5.104, 11.427], [6.299, 2.237, 5.475], [8.869, 8.301, 5.089], [3.281, 9.818, 9.931], [10.222, 1.77, 7.397], [8.585, 4.201, 11.633], [4.884, 1.835, 11.819], [6.972, 4.484, 11.569], [7.6, 8.695, 7.376], [8.864, 0.033, 9.412], [2.43, 9.941, 7.0], [0.828, 4.9, 13.873], [6.097, 7.332, 14.384], [5.62, 7.307, 17.302], [1.342, 10.433, 15.961], [6.451, 8.898, 22.537], [4.98, 2.689, 13.708], [2.934, 5.288, 18.884], [2.953, 8.901, 22.539], [6.143, 3.157, 15.409], [9.912, 0.006, 18.664], [8.159, 9.606, 18.342], [8.65, 7.811, 17.856], [4.698, 6.495, 20.535], [3.414, 2.147, 15.202], [3.623, 8.6, 15.149], [4.696, 2.498, 22.111], [9.95, 6.459, 22.496], [1.2, 9.22, 20.726], [2.95, 3.646, 22.548], [4.181, 4.98, 16.099], [6.447, 1.205, 22.482], [6.521, 2.16, 17.72], [2.95, 10.335, 21.006], [1.192, 1.25, 20.526], [6.452, 10.336, 21.009], [4.696, 1.245, 20.525], [2.076, 7.693, 17.448], [9.951, 10.34, 21.012], [9.951, 8.903, 22.544], [9.921, 5.268, 18.788], [4.701, 9.218, 20.72], [8.2, 1.249, 20.53], [4.702, 7.752, 22.116], [10.329, 0.898, 16.879], [6.933, 1.313, 15.853], [1.197, 2.498, 22.116], [2.583, 3.619, 16.396], [6.445, 3.646, 22.539], [1.346, 6.196, 18.406], [8.121, 6.015, 18.367], [9.906, 4.053, 16.259], [8.203, 7.752, 22.116], [6.432, 5.004, 18.835], [6.448, 5.086, 21.015], [2.948, 5.087, 21.021], [5.696, 3.936, 17.269], [9.364, 8.441, 14.355], [1.2, 7.754, 22.121], [9.948, 1.207, 22.486], [9.0, 2.276, 16.016], [3.291, 10.303, 18.808], [3.536, 3.914, 13.129], [9.95, 5.089, 21.022], [8.203, 6.498, 20.534], [3.289, 0.133, 15.439], [0.83, 2.6, 17.174], [6.322, 10.161, 18.91], [8.201, 3.972, 20.729], [8.204, 9.22, 20.723], [4.001, 2.868, 17.761], [2.95, 6.459, 22.492], [4.998, 0.296, 16.551], [2.946, 1.204, 22.477], [1.199, 3.973, 20.734], [6.453, 6.456, 22.486], [4.735, 6.987, 15.682], [8.314, 10.429, 16.576], [4.695, 3.969, 20.724], [8.198, 2.5, 22.116], [9.947, 3.649, 22.548], [4.758, 1.034, 18.434], [1.15, 5.165, 16.68], [1.196, 6.5, 20.538], [9.374, 1.729, 11.606], [4.095, 8.043, 18.738], [8.173, 6.637, 13.868], [9.861, 5.23, 14.54], [1.204, 7.995, 15.272], [3.348, 5.711, 12.411], [1.189, 3.594, 14.759], [0.588, 4.285, 12.305], [5.887, 0.802, 14.196], [2.302, 3.133, 11.834], [5.252, 9.214, 13.247], [8.126, 4.946, 16.684], [0.185, 7.928, 10.625], [9.774, 6.55, 12.052], [3.175, 0.021, 13.36], [9.128, 0.621, 13.618]]}, "run_times": ["melt and quench of 2 cells with the learned potential PET-MAD, 64 runs (160 atoms): 1,933 to 5,438 s each on 4 vCPUs (AMD EPYC, Intel Xeon).", "r²SCAN relaxation, 127 runs (160 atoms): 93 to 488 s each on 16 vCPUs (AMD EPYC, Intel Xeon).", "HSE06 single point, 4 runs (160 atoms): 426 to 916 s each on 16 vCPUs (AMD EPYC, Intel Xeon)."]}